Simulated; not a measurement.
{"formula": "PdS2", "space_group": "Pnnm", "property": "band gap", "method": {"name": "HSE06, without phonons or spin–orbit coupling", "program": "dft", "known_error": "In our tests HSE06 closed several narrow gaps, of up to 0.3 eV, and an optical one of 0.75 eV. A zero can also be false where the real crystal has a lower symmetry."}, "notes": ["The calculation keeps the crystal's symmetry, so it could miss a gap that needs orbitals or charges to order, or atoms to pair."], "caution": "The crystal's structure or ground state is in some doubt; see the notes after the results.", "values": {"band_gap_eV": 0.0}, "measured": ["Measured on PdS2 (Pbca): band gap 0.7 eV."], "structure": {"cell": {"a": 4.827, "b": 5.752, "c": 3.841}, "sites": [["Pd", "2a", 0, 0, 0], ["S", "4g", 0.1715, 0.3977, 0]], "relaxed_in": "r²SCAN", "starting_structure": "a calculated one from the Open Quantum Materials Database"}, "ground_state": {"method": "r²SCAN", "program": "dft", "energy_above_hull_meV_per_atom": 87, "band_gap_eV": 0.0, "magnetic_order": "none"}, "notes_on_the_results": {"notes": ["The remaining notes are on the crystal's structure and ground state.", "The crystal lies 87 meV per atom above another structure of this formula, a measured one (COD 2310589) in space group Pbca."]}, "run_times": {"this_property": ["HSE06 single point with band energies (6 atoms, 180 k-points, bands at 8 k-points): 55 s on 16 vCPUs (Intel Xeon).", "HSE06 single point (6 atoms, 180 k-points): 13 s on 16 vCPUs (AMD EPYC).", "Together these used 18 vCPU-minutes."]}}